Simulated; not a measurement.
{"formula": "CaAgTaS4", "space_group": "Cmcm", "property": "lattice thermal conductivity", "of": {"temperature_K": 600}, "method": {"name": "the phonons' Boltzmann equation with three-phonon, four-phonon and isotope scattering, and wave-like tunnelling between branches, on forces from r²SCAN+rVV10", "program": "The DFT code, phono3py 4.13 and FourPhonon 1.3, with our own scripts for the force constants", "known_error": "In our tests near 300 K, some in PBEsol, crystals that were too anharmonic for this method or had imaginary modes came out at 0.3 to 4 times the measured value."}, "notes": ["The crystal is taken as perfectly ordered, and any mixing of its elements on one kind of site, as in a solid solution, would usually lower the conductivity, and greatly if their masses differ widely.", "An element's sites are numbered in the order in which the structure lists them.", "Wavevectors q are in the reciprocal axes of the conventional cell.", "The values leave out spin–orbit coupling.", "The remaining notes are on the crystal's structure and ground state.", "r²SCAN+rVV10 puts Cu's and Ag's filled d levels too high, so such a compound's gap is typically 0.6 to 1.1 eV too narrow, and can close."], "caution": "Some of these results are doubtful; see the notes after them.", "structure": {"cell": {"a": 7.614, "b": 11.289, "c": 8.081}, "sites": [["Ag", "4c", 0, 0.3631, 0.25], ["Ca", "4a", 0, 0, 0], ["Ta", "4c", 0, 0.6385, 0.25], ["S", "8f", 0, 0.2487, 0.521], ["S", "8g", 0.2473, 0.5191, 0.25]], "relaxed_in": "r²SCAN+rVV10", "starting_structure": "a calculated one from the Alexandria database"}, "values": {"conductivity_W_per_m_K": null}, "ground_state": {"method": "r²SCAN+rVV10", "program": "dft", "energy_above_hull_meV_per_atom": 78, "magnetic_order": "none"}, "notes_on_the_results": {"notes": ["The conductivity isn't settled, since at 600 K the calculated widths of its phonons are on average 15.9% of their frequencies, counting none as over 100%, and we trust this perturbation theory only up to 8%. Without four-phonon scattering, whose calculated rates are unsure once they are so high, the mean width would be 9.8%. The fitted force constants give no imaginary phonon.", "The solution itself came to 0.58 W/(m K), as a mean over directions. That and the figures below may be far off, and count as no values. In our tests, crystals that were too anharmonic mostly came out at 0.4 to 0.9 times their measured conductivities, but CuI at 4 times. The force constants were fitted to the forces in 100 randomly displaced supercells, with Born charges found by perturbation theory with r²SCAN.", "By direction, the solution came to 0.49 W/(m K) along a, 0.50 along b and 0.76 along c.", "The heat capacity is 1.63 MJ/(m³ K). In displacements as large as classical thermal motion's, the cubic forces are 28% of the harmonic ones. The strongest bonds set that figure, which says little of a loosely held atom. Over all the modes, most of which carry little heat, the phonons' widths are on average 15.9% of their frequencies, and would be 9.8% without four-phonon scattering. Four-phonon collisions make 35% of the scattering of those that carry the heat.", "Half of the heat is carried by phonons below 37 cm⁻¹, and nine tenths below 169, in a spectrum that reaches 469 and whose widest gap runs from 273 to 381. Half is carried by free paths of over 1.5 nm, in modes that hold 3.0% of the heat capacity. Half is carried by phonons that are faster than 1.6 km/s, and half by those that live longer than 0.96 ps. These medians follow whichever modes still carry the heat, so more scattering can raise them.", "By frequency, in steps of 50 cm⁻¹ from zero, the shares of the heat are 59, 19, 7, 6, 3 and 0%, with 5% above 300. By branch, counted from the lowest at each wavevector, the first 6 carry 18, 21, 10, 5, 3 and 5%, and the other 36 together 39%.", "These are the 8 modes with the largest shares of the heat on this mesh of 630 wavevectors, each with its number of equivalent wavevectors, its frequency, speed and lifetime, and their joint share: branch 2 at q = (1/9, 1/5, 0), ×4, 20 cm⁻¹, 2.8 km/s, 7.6 ps, 2.5%; branch 2 at q = (0, 0, 1/7), ×2, 12 cm⁻¹, 2.0 km/s, 22 ps, 2.4%; branch 2 at q = (1/9, 0, 0), ×2, 9 cm⁻¹, 1.8 km/s, 36 ps, 2.4%; branch 2 at q = (1/9, 0, 1/7), ×4, 16 cm⁻¹, 2.0 km/s, 9.8 ps, 1.7%; branch 2 at q = (1/9, 1/5, 1/7), ×8, 21 cm⁻¹, 2.0 km/s, 5.3 ps, 1.6%; branch 1 at q = (1/9, 0, 0), ×2, 7 cm⁻¹, 1.4 km/s, 34 ps, 1.5%; branch 1 at q = (0, 0, 1/7), ×2, 9 cm⁻¹, 1.6 km/s, 20 ps, 1.4%; branch 2 at q = (0, 1/5, 0), ×2, 9 cm⁻¹, 1.4 km/s, 25 ps, 1.4%. The modes nearest Γ also stand for the longer waves that the mesh misses, so their shares, and those of the lowest frequencies, depend on the mesh. The four-phonon rates are sampled at random, so the lifetime and share of a mode that is scattered mostly that way can be far off.", "It would be 33% higher without four-phonon scattering, the same with one isotope of each element, and 1% lower by relaxation times, which treat every collision as resisting the flow. Tunnelling between modes gives 51% of it, or 0.30 W/(m K), which is left out of the shares of the heat above. Our own correction for the longest sound waves, which phono3py's mesh samples poorly, gives 5% of the conductivity. In grains of 100 nm, whose walls scatter every phonon, it is 0.56 W/(m K), or 97% as much. That includes 0.30 W/(m K) of tunnelling, which was calculated again with the walls' scattering added to the modes' widths. Of the heat in those grains, tunnelling aside, half is carried below 41 cm⁻¹ and nine tenths below 172, and the lowest three branches carry 45%. With tunnelling, the conductivity within such a grain is 0.46 W/(m K) along a, 0.48 along b and 0.73 along c. Tunnelling isn't calculated again for the mean values without four-phonon scattering and with one isotope of each element, but is held at 0.30 W/(m K).", "By the fitted force constants, the lowest optical mode at Γ is 30 cm⁻¹, with 47% of its kinetic energy on Ag, 27% on S (15% on S1 and 11% on S2) and 21% on Ca; and the lowest mode of the waves that double the cell, at q = (1/2, 1/2, 0), is 5 cm⁻¹, moving the atoms mostly along c, with 67% of its kinetic energy on Ag and 22% on S (20% on S1). Under 40 cm⁻¹ the fit can be off by tens of cm⁻¹, and can hide a weak instability. A mode can be low because its atoms are heavy, so these shares needn't show which atom is held most loosely.", "At 600 K its phonons are strongly damped. Heat then also shifts their frequencies, which is left out, and can change the value by a third or more.", "In its harmonic spectrum, by frozen waves, a mode at Γ or on the zone's boundary is too soft, beside the calculation's noise, to be sure of its frequency or that it's real."]}, "run_times": {"this_property": ["Drawing of randomly displaced supercells: 1 s on 4 vCPUs (AMD EPYC).", "r²SCAN+rVV10 single point, 104 runs: from 9 s (42 atoms, 2×2×2 k-mesh) to 54 s (70 atoms, 12 k-points) on 16 vCPUs, summing to 32 min.", "r²SCAN DFPT permittivity and Born charges with their ground state (14 atoms, 48 k-points, further k-points of its own for the field's response): 18 s on 16 vCPUs (Intel Xeon).", "phono3py and FourPhonon, phonon Boltzmann transport with three-phonon scattering and randomly sampled four-phonon processes, after a fit of force constants to given forces (14 atoms, 630 three-phonon q-points): 5.9 min on 16 vCPUs (Intel Xeon).", "Together these used 10 vCPU-hours."]}}